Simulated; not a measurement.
{"material": "amorphous Al₀.₆Y₀.₄O₁.₅ on GaAs", "family": "amorphous insulators on silicon, germanium and other cubic channels", "design": {"channel": "GaAs", "host": "Al", "guest": "Y", "share": 0.4, "nitrogen": 0}, "what": "one periodic stack of amorphous Al₀.₆Y₀.₄O₁.₅ and GaAs(001), with two interfaces", "formula": "Al35Ga48Y23As40O99", "method": "A stack is periodic, with two abrupt interfaces on GaAs(001), and has no native oxide, interlayer, hydrogen or fixed charge. Both of the channel's faces end in Ga. The insulator has just enough extra anions to take the electrons of the faces' cut bonds. The insulator was melted and quenched between the faces by the learned potential PET-MAD, with every mass set to 25 u, under restraints that keep the channel whole, its back bonds free of anions, the anions apart and the film unpolarised. Then r²SCAN relaxed it for up to about eight steps at one k-point, with the channel's inner planes held, and lined up the two sides by the potentials at their atoms. The insulator's edges are medians over 6 cells of the glass alone, which PET-MAD quenched and r²SCAN relaxed. They are from PBE0 with 1/ε∞ of exact exchange, in one snapshot of PET-MAD's zero-point and 300 K vibrations. The channel's edges are HSE06's at r²SCAN's lattice, with the valence edge raised as spin–orbit coupling raises r²SCAN's. The code is our DFT code, but for the channel's lattice and spin–orbit shift and the glass's ε∞, which are VASP's.", "check_against_measurements": {"summary": "This method failed its check, against internal photoemission from one group on 12 channels and photoemission from seven groups on silicon. Between channels, a change in the insulator's conduction edge over the channel's valence edge was 0.68 eV off (root mean square), where 0.5 was allowed and predicting no change gives 0.70. A change of insulator was 0.69 eV off for electrons, against 0.64, and 0.87 for holes, against 0.92. Without silica, both were about twice as far off as predicting no change. Against internal photoemission, the conduction edges of insulators other than silica lay 0.5 eV too low on silicon, on average, and 0.5 eV too high on germanium. Barriers for holes were 0.7 eV too high on average, and Al₂O₃'s and HfO₂'s on silicon 0.9 to 2.3 eV too high. Nine of the alloy channels weren't compared, SiGe among them. The channel's gap, which the barrier for electrons subtracts, is unchecked, as are the density, the permittivity and the bonds.", "properties": {}}, "caveats": ["The potential feels no long-range field, and it sets where the ions near the interface end up, and so the interface's dipole. Melting eight pairs again in r²SCAN moved their mean barriers by up to 0.7 eV, and the standard errors leave that out.", "A stack has a gap if r²SCAN gives it over 0.3 eV at its one k-point. The others are averaged in, and the mean is unsound if they are the majority.", "By our own rule, a cell is partly crystallised if its cations' strongest Bragg peak is over half a perfect crystal's. Glassy ones have 0.15 to 0.4 of it, and some lie between.", "The hybrid's gaps of these glasses can miss those of real films by about 2 eV either way. Silica's is 9.9 eV against a measured 8.9 (Afanas'ev and Stesmans, 2000)."], "against_photoemission": "This very pair wasn't compared. In the check's Al₂O₃ on GaAs, the insulator's conduction edge over the channel's valence edge is 0.12 eV below one group's measured value, and the barrier for holes is 1.19 eV above what follows from that group's gap of the insulator. This design may miss by another amount.", "this_stack": {"electron_barrier_ev": 1.886, "hole_barrier_ev": 3.517, "r2scan_gap_at_one_k_point_ev": 1.696}, "mean_of_all_stacks": {"electron_barrier_ev": 2.099, "hole_barrier_ev": 3.305, "percent_with_a_gap": 100.0}, "partly_crystallised": false, "strongest_bragg_peak_of_the_cations": 0.145, "mean_atom_of_the_channel_faces": {"bonds_to_insulator_anions": 2.0, "bonds_to_insulator_cations": 0.188, "bonds_along_the_face": 0.0, "share_with_under_four_bonds": 0.0}, "largest_force_left_ev_angstrom": 0.039, "quench_ps": 14.1, "structure_from_learned_potential": {"lattice_angstrom": [[11.336, 0.0, 0.0], [0.0, 11.336, 0.0], [0.0, 0.0, 32.069]], "sites_fractional": [["Ga", 0.9809, 0.9807, 0.4384], ["Ga", 0.2913, 0.2728, 0.4498], ["Ga", 0.9722, 0.5141, 0.449], ["Ga", 0.2723, 0.7545, 0.443], ["Ga", 0.479, 0.0, 0.426], ["Ga", 0.7892, 0.2738, 0.4434], ["Ga", 0.4891, 0.4842, 0.4521], ["Ga", 0.7655, 0.7701, 0.4445], ["As", 0.1312, 0.3884, 0.4082], ["As", 0.3619, 0.1422, 0.3927], ["As", 0.1277, 0.8685, 0.3999], ["As", 0.3813, 0.615, 0.4003], ["As", 0.633, 0.3804, 0.4032], ["As", 0.8831, 0.1312, 0.3964], ["As", 0.6282, 0.8745, 0.3966], ["As", 0.8705, 0.6336, 0.3981], ["Ga", 0.012, 0.2598, 0.3563], ["Ga", 0.2439, 0.9987, 0.3531], ["Ga", 0.0025, 0.7514, 0.3536], ["Ga", 0.2487, 0.4999, 0.3561], ["Ga", 0.5079, 0.2587, 0.3542], ["Ga", 0.7534, 0.0047, 0.3534], ["Ga", 0.5, 0.7453, 0.3545], ["Ga", 0.7483, 0.5007, 0.3545], ["As", 0.125, 0.125, 0.3093], ["As", 0.375, 0.375, 0.3093], ["As", 0.125, 0.625, 0.3093], ["As", 0.375, 0.875, 0.3093], ["As", 0.625, 0.125, 0.3093], ["As", 0.875, 0.375, 0.3093], ["As", 0.625, 0.625, 0.3093], ["As", 0.875, 0.875, 0.3093], ["Ga", 0.0, 0.0, 0.2651], ["Ga", 0.25, 0.25, 0.2651], ["Ga", 0.0, 0.5, 0.2651], ["Ga", 0.25, 0.75, 0.2651], ["Ga", 0.5, 0.0, 0.2651], ["Ga", 0.75, 0.25, 0.2651], ["Ga", 0.5, 0.5, 0.2651], ["Ga", 0.75, 0.75, 0.2651], ["As", 0.125, 0.375, 0.2209], ["As", 0.375, 0.125, 0.2209], ["As", 0.125, 0.875, 0.2209], ["As", 0.375, 0.625, 0.2209], ["As", 0.625, 0.375, 0.2209], ["As", 0.875, 0.125, 0.2209], ["As", 0.625, 0.875, 0.2209], ["As", 0.875, 0.625, 0.2209], ["Ga", 0.0, 0.25, 0.1767], ["Ga", 0.25, 0.0, 0.1767], ["Ga", 0.0, 0.75, 0.1767], ["Ga", 0.25, 0.5, 0.1767], ["Ga", 0.5, 0.25, 0.1767], ["Ga", 0.75, 0.0, 0.1767], ["Ga", 0.5, 0.75, 0.1767], ["Ga", 0.75, 0.5, 0.1767], ["As", 0.125, 0.125, 0.1326], ["As", 0.375, 0.375, 0.1326], ["As", 0.125, 0.625, 0.1326], ["As", 0.375, 0.875, 0.1326], ["As", 0.625, 0.125, 0.1326], ["As", 0.875, 0.375, 0.1326], ["As", 0.625, 0.625, 0.1326], ["As", 0.875, 0.875, 0.1326], ["Ga", 0.9998, 0.9999, 0.0847], ["Ga", 0.2605, 0.2381, 0.089], ["Ga", 0.9932, 0.5052, 0.0898], ["Ga", 0.2473, 0.7517, 0.0884], ["Ga", 0.4998, 0.0012, 0.087], ["Ga", 0.752, 0.247, 0.0876], ["Ga", 0.5009, 0.5009, 0.0893], ["Ga", 0.7518, 0.7491, 0.0904], ["As", 0.1364, 0.3833, 0.0545], ["As", 0.3767, 0.1137, 0.0377], ["As", 0.1165, 0.856, 0.0403], ["As", 0.3888, 0.6418, 0.0472], ["As", 0.6192, 0.3697, 0.0444], ["As", 0.8815, 0.1415, 0.0394], ["As", 0.6345, 0.8756, 0.0456], ["As", 0.8691, 0.6286, 0.0435], ["Ga", 0.0607, 0.2548, 0.0035], ["Ga", 0.2209, 0.9967, 0.9976], ["Ga", 0.9759, 0.7486, 0.9904], ["Ga", 0.2719, 0.4986, 0.0132], ["Ga", 0.4891, 0.2663, 0.9957], ["Ga", 0.78, 0.9784, 0.0041], ["Ga", 0.5166, 0.7541, 0.9988], ["Ga", 0.7123, 0.5264, 0.0066], ["Y", 0.5147, 0.6973, 0.8028], ["O", 0.1205, 0.3089, 0.952], ["O", 0.4304, 0.3394, 0.4711], ["Al", 0.2147, 0.3115, 0.5423], ["O", 0.4974, 0.0544, 0.4817], ["O", 0.6189, 0.1116, 0.7258], ["O", 0.5208, 0.6652, 0.7306], ["Al", 0.3212, 0.8593, 0.5805], ["Y", 0.0219, 0.6121, 0.7198], ["O", 0.9187, 0.3978, 0.9085], ["O", 0.8764, 0.827, 0.5508], ["Y", 0.6877, 0.3455, 0.6239], ["O", 0.729, 0.5136, 0.6546], ["Y", 0.9561, 0.8867, 0.6083], ["O", 0.559, 0.2374, 0.943], ["Al", 0.6563, 0.6081, 0.9252], ["O", 0.3189, 0.9441, 0.5348], ["Y", 0.835, 0.5793, 0.8145], ["Al", 0.6011, 0.2629, 0.7361], ["O", 0.205, 0.2611, 0.714], ["Y", 0.1218, 0.1289, 0.9184], ["Al", 0.6006, 0.9144, 0.9243], ["O", 0.4474, 0.2458, 0.857], ["Al", 0.5632, 0.807, 0.7127], ["Al", 0.8629, 0.6821, 0.531], ["Y", 0.5717, 0.2019, 0.517], ["O", 0.7194, 0.8386, 0.7089], ["Y", 0.7738, 0.2627, 0.9163], ["O", 0.0307, 0.1823, 0.7881], ["O", 0.5365, 0.8338, 0.523], ["O", 0.1268, 0.7672, 0.7441], ["O", 0.4494, 0.8428, 0.8475], ["O", 0.7449, 0.1941, 0.491], ["Al", 0.1928, 0.5627, 0.9212], ["O", 0.1394, 0.0109, 0.7407], ["O", 0.3253, 0.7369, 0.784], ["Y", 0.7826, 0.8795, 0.7729], ["O", 0.3664, 0.3091, 0.6394], ["Al", 0.9877, 0.0421, 0.7687], ["O", 0.477, 0.8503, 0.9543], ["O", 0.9005, 0.8603, 0.8845], ["Al", 0.0744, 0.884, 0.713], ["Y", 0.7908, 0.0564, 0.6909], ["O", 0.7944, 0.6184, 0.8856], ["O", 0.2765, 0.0611, 0.6719], ["O", 0.5124, 0.5742, 0.4979], ["O", 0.5013, 0.2854, 0.7771], ["Y", 0.1554, 0.0519, 0.533], ["Y", 0.6826, 0.5186, 0.7243], ["O", 0.3261, 0.4144, 0.5563], ["Y", 0.9296, 0.4162, 0.537], ["O", 0.7167, 0.9999, 0.9486], ["Al", 0.4005, 0.5475, 0.8865], ["O", 0.8576, 0.309, 0.5882], ["Y", 0.1887, 0.6248, 0.8201], ["O", 0.5533, 0.3163, 0.5759], ["O", 0.1722, 0.823, 0.854], ["O", 0.3047, 0.4465, 0.9109], ["Al", 0.2461, 0.3815, 0.7472], ["O", 0.7547, 0.9362, 0.6337], ["O", 0.9393, 0.4145, 0.8223], ["Al", 0.1022, 0.5258, 0.6344], ["Y", 0.2357, 0.9146, 0.7961], ["O", 0.3637, 0.0819, 0.7567], ["Y", 0.1715, 0.2233, 0.6425], ["O", 0.7561, 0.1816, 0.6443], ["Al", 0.1783, 0.7495, 0.6374], ["O", 0.3794, 0.88, 0.4509], ["Y", 0.8303, 0.0202, 0.5177], ["Al", 0.2736, 0.3312, 0.9442], ["Al", 0.0245, 0.3969, 0.8678], ["O", 0.2681, 0.295, 0.7935], ["O", 0.5997, 0.6238, 0.9795], ["O", 0.1141, 0.4202, 0.5279], ["O", 0.5169, 0.0663, 0.8076], ["O", 0.57, 0.3565, 0.6922], ["O", 0.6577, 0.0559, 0.5517], ["O", 0.7341, 0.3353, 0.7513], ["O", 0.3555, 0.4602, 0.7178], ["O", 0.9334, 0.0625, 0.5748], ["O", 0.3974, 0.5442, 0.832], ["Al", 0.7587, 0.7854, 0.8741], ["O", 0.0116, 0.9371, 0.8082], ["Al", 0.8902, 0.1718, 0.6124], ["O", 0.8282, 0.0739, 0.7726], ["O", 0.1061, 0.5272, 0.8773], ["O", 0.978, 0.65, 0.9457], ["O", 0.1837, 0.1912, 0.5759], ["O", 0.7338, 0.6971, 0.4974], ["O", 0.8825, 0.387, 0.4702], ["Al", 0.3983, 0.1839, 0.8058], ["O", 0.3633, 0.7083, 0.589], ["O", 0.8995, 0.8919, 0.9732], ["O", 0.7218, 0.2882, 0.8547], ["Al", 0.5404, 0.9687, 0.8476], ["O", 0.173, 0.8739, 0.5968], ["O", 0.9957, 0.6891, 0.8223], ["O", 0.8445, 0.6067, 0.7457], ["O", 0.9338, 0.9397, 0.7263], ["O", 0.85, 0.7289, 0.6376], ["O", 0.6775, 0.9319, 0.8706], ["O", 0.4727, 0.9313, 0.7039], ["O", 0.103, 0.264, 0.8656], ["Y", 0.3304, 0.8547, 0.9029], ["O", 0.5803, 0.8751, 0.7682], ["Al", 0.249, 0.1141, 0.7219], ["O", 0.642, 0.5363, 0.7957], ["O", 0.3151, 0.1914, 0.9279], ["Y", 0.3108, 0.6589, 0.7207], ["Al", 0.4322, 0.9225, 0.4995], ["Y", 0.2235, 0.5855, 0.5425], ["Al", 0.4554, 0.1755, 0.9054], ["Al", 0.4999, 0.6581, 0.6134], ["O", 0.1628, 0.5157, 0.7602], ["O", 0.4697, 0.5079, 0.6302], ["Al", 0.8866, 0.5454, 0.9234], ["O", 0.2545, 0.0886, 0.8303], ["O", 0.18, 0.6079, 0.673], ["O", 0.8536, 0.5696, 0.5723], ["O", 0.0139, 0.0455, 0.4898], ["O", 0.2998, 0.8012, 0.67], ["Y", 0.5572, 0.3931, 0.8314], ["O", 0.1824, 0.5651, 0.974], ["Al", 0.4306, 0.4067, 0.6747], ["O", 0.9124, 0.1117, 0.9157], ["O", 0.1033, 0.1067, 0.9884], ["O", 0.6673, 0.7665, 0.9191], ["O", 0.4277, 0.9362, 0.6119], ["Al", 0.7296, 0.7975, 0.6565], ["O", 0.2158, 0.9605, 0.9408], ["O", 0.7363, 0.7536, 0.821], ["O", 0.6092, 0.6835, 0.5761], ["O", 0.1294, 0.3885, 0.6179], ["O", 0.9825, 0.1263, 0.6543], ["Al", 0.59, 0.686, 0.521], ["O", 0.4902, 0.0217, 0.899], ["O", 0.358, 0.3689, 0.9887], ["Al", 0.1581, 0.2089, 0.8184], ["O", 0.8514, 0.8982, 0.462], ["Al", 0.0154, 0.827, 0.846], ["O", 0.3029, 0.6639, 0.9019], ["Al", 0.8623, 0.9671, 0.9244], ["Al", 0.5133, 0.0179, 0.7519], ["Y", 0.8425, 0.2569, 0.7995], ["O", 0.2342, 0.7057, 0.4942], ["Al", 0.4244, 0.3823, 0.595], ["O", 0.1206, 0.6431, 0.5983], ["Al", 0.3687, 0.9401, 0.6631], ["O", 0.9655, 0.5303, 0.6595], ["Y", 0.6055, 0.9079, 0.5847], ["O", 0.5769, 0.7537, 0.6533], ["O", 0.7562, 0.4946, 0.951], ["Al", 0.8477, 0.579, 0.6278], ["O", 0.0572, 0.819, 0.6648], ["O", 0.2376, 0.2103, 0.4996], ["O", 0.9649, 0.5966, 0.5009], ["O", 0.5508, 0.5336, 0.8952]]}, "structure_after_r2scan": {"lattice_angstrom": [[11.336, 0.0, 0.0], [0.0, 11.336, 0.0], [0.0, 0.0, 32.069]], "sites_fractional": [["Ga", 0.9782, 0.9782, 0.4371], ["Ga", 0.2819, 0.2733, 0.4532], ["Ga", 0.9691, 0.509, 0.446], ["Ga", 0.2703, 0.7506, 0.4408], ["Ga", 0.474, 0.9981, 0.4258], ["Ga", 0.7866, 0.265, 0.4419], ["Ga", 0.4861, 0.4803, 0.4503], ["Ga", 0.7622, 0.7668, 0.4433], ["As", 0.1293, 0.3875, 0.4079], ["As", 0.356, 0.1421, 0.394], ["As", 0.1262, 0.8669, 0.399], ["As", 0.3811, 0.6125, 0.3986], ["As", 0.6315, 0.3766, 0.4028], ["As", 0.8823, 0.1275, 0.3946], ["As", 0.6251, 0.8745, 0.3965], ["As", 0.8674, 0.6319, 0.3964], ["Ga", 0.0117, 0.2593, 0.356], ["Ga", 0.2436, 0.998, 0.3533], ["Ga", 0.0007, 0.7498, 0.3532], ["Ga", 0.2474, 0.498, 0.3555], ["Ga", 0.5044, 0.2559, 0.355], ["Ga", 0.7513, 0.0023, 0.3531], ["Ga", 0.4989, 0.7449, 0.3542], ["Ga", 0.7462, 0.498, 0.3542], ["As", 0.125, 0.125, 0.3093], ["As", 0.375, 0.375, 0.3093], ["As", 0.125, 0.625, 0.3093], ["As", 0.375, 0.875, 0.3093], ["As", 0.625, 0.125, 0.3093], ["As", 0.875, 0.375, 0.3093], ["As", 0.625, 0.625, 0.3093], ["As", 0.875, 0.875, 0.3093], ["Ga", 0.0, 0.0, 0.2651], ["Ga", 0.25, 0.25, 0.2651], ["Ga", 0.0, 0.5, 0.2651], ["Ga", 0.25, 0.75, 0.2651], ["Ga", 0.5, 0.0, 0.2651], ["Ga", 0.75, 0.25, 0.2651], ["Ga", 0.5, 0.5, 0.2651], ["Ga", 0.75, 0.75, 0.2651], ["As", 0.125, 0.375, 0.2209], ["As", 0.375, 0.125, 0.2209], ["As", 0.125, 0.875, 0.2209], ["As", 0.375, 0.625, 0.2209], ["As", 0.625, 0.375, 0.2209], ["As", 0.875, 0.125, 0.2209], ["As", 0.625, 0.875, 0.2209], ["As", 0.875, 0.625, 0.2209], ["Ga", 0.0, 0.25, 0.1767], ["Ga", 0.25, 0.0, 0.1767], ["Ga", 0.0, 0.75, 0.1767], ["Ga", 0.25, 0.5, 0.1767], ["Ga", 0.5, 0.25, 0.1767], ["Ga", 0.75, 0.0, 0.1767], ["Ga", 0.5, 0.75, 0.1767], ["Ga", 0.75, 0.5, 0.1767], ["As", 0.125, 0.125, 0.1326], ["As", 0.375, 0.375, 0.1326], ["As", 0.125, 0.625, 0.1326], ["As", 0.375, 0.875, 0.1326], ["As", 0.625, 0.125, 0.1326], ["As", 0.875, 0.375, 0.1326], ["As", 0.625, 0.625, 0.1326], ["As", 0.875, 0.875, 0.1326], ["Ga", 0.0005, 0.9987, 0.0844], ["Ga", 0.2596, 0.2395, 0.0881], ["Ga", 0.9944, 0.504, 0.0896], ["Ga", 0.2473, 0.7515, 0.0882], ["Ga", 0.4993, 0.0014, 0.0866], ["Ga", 0.7526, 0.2459, 0.0873], ["Ga", 0.5009, 0.5001, 0.0892], ["Ga", 0.7513, 0.7489, 0.0897], ["As", 0.1361, 0.3842, 0.0522], ["As", 0.3755, 0.113, 0.0366], ["As", 0.1144, 0.8527, 0.0397], ["As", 0.3872, 0.6388, 0.0465], ["As", 0.6176, 0.3666, 0.0442], ["As", 0.8807, 0.1392, 0.0379], ["As", 0.6318, 0.8736, 0.0443], ["As", 0.8677, 0.6248, 0.0431], ["Ga", 0.0588, 0.2526, 0.0022], ["Ga", 0.2193, 0.9936, 0.9968], ["Ga", 0.9729, 0.7427, 0.9898], ["Ga", 0.272, 0.4981, 0.0101], ["Ga", 0.4893, 0.2641, 0.9943], ["Ga", 0.7783, 0.9749, 0.0028], ["Ga", 0.516, 0.7469, 0.9979], ["Ga", 0.7124, 0.5205, 0.0059], ["Y", 0.5162, 0.6833, 0.8004], ["O", 0.1223, 0.3058, 0.9506], ["O", 0.4255, 0.3374, 0.4684], ["Al", 0.2021, 0.3114, 0.5519], ["O", 0.491, 0.0493, 0.4818], ["O", 0.6173, 0.1004, 0.7231], ["O", 0.5192, 0.6515, 0.7289], ["Al", 0.3199, 0.8481, 0.5794], ["Y", 0.0214, 0.5835, 0.7147], ["O", 0.9183, 0.3913, 0.9061], ["O", 0.8788, 0.8168, 0.5493], ["Y", 0.6918, 0.3304, 0.6227], ["O", 0.7326, 0.4991, 0.6525], ["Y", 0.9608, 0.8702, 0.6074], ["O", 0.5611, 0.2321, 0.9416], ["Al", 0.6547, 0.5987, 0.9246], ["O", 0.3128, 0.9323, 0.5336], ["Y", 0.8342, 0.5672, 0.8125], ["Al", 0.6037, 0.2507, 0.735], ["O", 0.2032, 0.2409, 0.7145], ["Y", 0.1203, 0.124, 0.9185], ["Al", 0.5998, 0.9042, 0.9229], ["O", 0.4536, 0.2355, 0.8558], ["Al", 0.563, 0.7937, 0.7115], ["Al", 0.8595, 0.6735, 0.5289], ["Y", 0.5745, 0.19, 0.5174], ["O", 0.7204, 0.8196, 0.7093], ["Y", 0.7735, 0.2572, 0.9153], ["O", 0.0366, 0.1601, 0.7887], ["O", 0.5338, 0.8284, 0.5228], ["O", 0.1192, 0.7321, 0.7433], ["O", 0.4303, 0.8476, 0.8426], ["O", 0.7452, 0.1844, 0.4897], ["Al", 0.1955, 0.5553, 0.9166], ["O", 0.1427, 0.9814, 0.7441], ["O", 0.3255, 0.7202, 0.7814], ["Y", 0.7809, 0.8754, 0.7733], ["O", 0.3731, 0.294, 0.6372], ["Al", 0.9867, 0.0255, 0.7668], ["O", 0.4745, 0.8391, 0.9518], ["O", 0.8958, 0.8502, 0.8846], ["Al", 0.074, 0.8563, 0.7148], ["Y", 0.7955, 0.0472, 0.6904], ["O", 0.7919, 0.6079, 0.8841], ["O", 0.2695, 0.0408, 0.6722], ["O", 0.5065, 0.5725, 0.4959], ["O", 0.5019, 0.2749, 0.7752], ["Y", 0.1555, 0.0493, 0.5303], ["Y", 0.6829, 0.5055, 0.7225], ["O", 0.3284, 0.4058, 0.5554], ["Y", 0.9253, 0.4085, 0.5331], ["O", 0.7159, 0.9903, 0.9463], ["Al", 0.4007, 0.5377, 0.8821], ["O", 0.8607, 0.297, 0.5852], ["Y", 0.1749, 0.6216, 0.8146], ["O", 0.5577, 0.3087, 0.5742], ["O", 0.1627, 0.8286, 0.8484], ["O", 0.3048, 0.4383, 0.9071], ["Al", 0.2482, 0.3633, 0.7464], ["O", 0.7595, 0.9209, 0.6335], ["O", 0.944, 0.4037, 0.8192], ["Al", 0.1088, 0.5064, 0.6284], ["Y", 0.2733, 0.9058, 0.7989], ["O", 0.3638, 0.0668, 0.7554], ["Y", 0.175, 0.2057, 0.6432], ["O", 0.7627, 0.1672, 0.642], ["Al", 0.1806, 0.7308, 0.6365], ["O", 0.379, 0.874, 0.4496], ["Y", 0.8322, 0.0092, 0.5179], ["Al", 0.2751, 0.3264, 0.9424], ["Al", 0.025, 0.3883, 0.8659], ["O", 0.271, 0.2815, 0.793], ["O", 0.6004, 0.6173, 0.9787], ["O", 0.11, 0.4177, 0.5282], ["O", 0.5191, 0.0574, 0.8052], ["O", 0.5745, 0.3429, 0.6905], ["O", 0.6583, 0.044, 0.5513], ["O", 0.7351, 0.3239, 0.7506], ["O", 0.3563, 0.4397, 0.7159], ["O", 0.9378, 0.048, 0.5746], ["O", 0.4082, 0.5288, 0.828], ["Al", 0.7563, 0.7734, 0.8726], ["O", 0.9583, 0.9212, 0.8062], ["Al", 0.8971, 0.1621, 0.6108], ["O", 0.8309, 0.0752, 0.763], ["O", 0.1059, 0.5194, 0.8737], ["O", 0.9723, 0.6436, 0.9452], ["O", 0.1847, 0.172, 0.5777], ["O", 0.7297, 0.6931, 0.4958], ["O", 0.8816, 0.3796, 0.4661], ["Al", 0.401, 0.1753, 0.8053], ["O", 0.3659, 0.6973, 0.5869], ["O", 0.899, 0.8876, 0.9731], ["O", 0.7267, 0.2802, 0.8529], ["Al", 0.5348, 0.9631, 0.8465], ["O", 0.1742, 0.8566, 0.5978], ["O", 0.9902, 0.6806, 0.8222], ["O", 0.8491, 0.5804, 0.7432], ["O", 0.9366, 0.9244, 0.7233], ["O", 0.8537, 0.7123, 0.6369], ["O", 0.6691, 0.9162, 0.8674], ["O", 0.4743, 0.9192, 0.7014], ["O", 0.1026, 0.2545, 0.8644], ["Y", 0.3269, 0.8471, 0.9035], ["O", 0.5742, 0.8635, 0.7666], ["Al", 0.2429, 0.0919, 0.7227], ["O", 0.6436, 0.5266, 0.7929], ["O", 0.3163, 0.1858, 0.9268], ["Y", 0.3101, 0.6365, 0.7193], ["Al", 0.4288, 0.9151, 0.4991], ["Y", 0.2308, 0.5776, 0.5395], ["Al", 0.4567, 0.1682, 0.9049], ["Al", 0.5014, 0.6477, 0.6126], ["O", 0.1636, 0.4959, 0.7571], ["O", 0.4704, 0.4976, 0.6296], ["Al", 0.8848, 0.5375, 0.9223], ["O", 0.2642, 0.0816, 0.8309], ["O", 0.1841, 0.5843, 0.6689], ["O", 0.8499, 0.5597, 0.5693], ["O", 0.0104, 0.0435, 0.4882], ["O", 0.3026, 0.7812, 0.6694], ["Y", 0.5603, 0.3833, 0.8293], ["O", 0.1915, 0.5696, 0.9692], ["Al", 0.4348, 0.3911, 0.673], ["O", 0.9126, 0.1036, 0.9143], ["O", 0.1033, 0.1043, 0.9875], ["O", 0.6652, 0.7564, 0.9176], ["O", 0.4252, 0.9246, 0.6111], ["Al", 0.7345, 0.7828, 0.6567], ["O", 0.2121, 0.9543, 0.9396], ["O", 0.734, 0.7414, 0.819], ["O", 0.6091, 0.6754, 0.5748], ["O", 0.1459, 0.3717, 0.6093], ["O", 0.9915, 0.1264, 0.6529], ["Al", 0.5868, 0.681, 0.5201], ["O", 0.4893, 0.0135, 0.8982], ["O", 0.3601, 0.3685, 0.986], ["Al", 0.162, 0.1959, 0.8186], ["O", 0.8505, 0.8935, 0.46], ["Al", 0.0056, 0.8219, 0.8436], ["O", 0.3011, 0.6566, 0.894], ["Al", 0.8631, 0.9588, 0.924], ["Al", 0.5137, 0.007, 0.7492], ["Y", 0.8473, 0.2454, 0.798], ["O", 0.23, 0.6964, 0.491], ["Al", 0.428, 0.3731, 0.5934], ["O", 0.1235, 0.6293, 0.5952], ["Al", 0.366, 0.9232, 0.6624], ["O", 0.9706, 0.5041, 0.6524], ["Y", 0.6063, 0.8965, 0.5856], ["O", 0.5799, 0.742, 0.652], ["O", 0.7552, 0.4852, 0.9501], ["Al", 0.8495, 0.564, 0.6248], ["O", 0.0603, 0.797, 0.6651], ["O", 0.2272, 0.2144, 0.5029], ["O", 0.9562, 0.5892, 0.4971], ["O", 0.5502, 0.5273, 0.8934]]}, "definitions": "The barrier for holes is the channel's valence edge less the insulator's, and that for electrons is the insulator's conduction edge less the channel's. By our own rule, the glass's valence edge passes over one filled level for every 20 anions, which in oxides usually puts it 0.2 to 0.7 eV under the highest, and with nitrogen can put it further. Its conduction edge passes over up to as many empty levels that are spread over fewer than ten atoms.", "run_times": ["r²SCAN and HSE06 on the channel's crystal in our DFT code (8 atoms): 46 s on 16 vCPUs (Intel Xeon).", "melt, quench and vibrations of the glass with PET-MAD, 6 runs (110 atoms): 780 to 2,327 s each on 4 vCPUs (AMD EPYC, Intel Xeon).", "r²SCAN relaxation of the glass in our DFT code, 6 runs (110 atoms): 88 to 298 s each on 16 vCPUs (AMD EPYC, Intel Xeon).", "levels of the glass in our DFT code, once with HSE06 and twice with dielectric-dependent PBE0, 6 runs (110 atoms): 151 to 569 s each on 16 vCPUs (AMD EPYC).", "melt and quench of the insulator on the channel with PET-MAD, 10 runs (245 atoms): 569 to 1,278 s each on 16 vCPUs (AMD EPYC, Intel Xeon).", "r²SCAN relaxation of the stack in our DFT code, 10 runs (245 atoms): 190 to 806 s each on 16 vCPUs (AMD EPYC, Intel Xeon)."]}